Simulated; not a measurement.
{"formula": "MoS2", "space_group": "P6_3/mmc", "property": "point defect", "of": {"defect": "As on Mo's site"}, "method": {"name": "HSE06 supercell at one k-point, with the atoms relaxed from where r²SCAN+rVV10 left them after a search in PBEsol, and corrected for its size, with r²SCAN+rVV10's changes of energy in a larger supercell of 114 atoms", "program": "VASP 6.6.1, with our DFT code for the band gap and the permittivities, and pydefect 0.10.1 for the correction", "known_error": "This sort of defect wasn't checked systematically, but donors' levels deeper than 0.1 eV were 0.3 eV from measured ones on average, and anion vacancies' 0.5 eV; those tests had no larger supercell and no relaxation in the hybrid. This method failed a later check on impurities of many sorts, though it would have passed without the cases in Ge. It missed 11 of 52 measured levels, and we allowed at most a fifth. With each missed one put at a band edge, it was off by 17% of the gap on average, and a guess of mid-gap by 24%. That leaves out 54 more, which it hadn't settled or hadn't been run for. Of the 33 in hosts other than Ge it missed 2, and was off by 9%, against that guess's 24%."}, "notes": ["Charges from +1 to −3 were calculated, in a supercell of 54 atoms whose images lie 9.5 Å apart. There, at one mean-value k-point, away from Γ, VASP relaxed 21 defect structures with PBEsol, and then, with r²SCAN+rVV10, the best at each charge that the defect held. A relaxation stops, often at its first step in the second functional, once it is predicted to gain under 4 meV more in the first or 8 meV in the second, and that gain is counted. One that runs out of steps may have up to 50 meV left. The size correction (after Kumagai and Oba) uses a static permittivity of 5.8 to 14.8 by axis.", "Only the nearest neighbours are listed, so longer bonds may be left out."], "caution": "Some of these results are doubtful; see the notes after them.", "values": {"host_band_gap_eV": 1.45, "stable_charges": [0, -1], "transition_levels": [{"charges": "0/-1", "above_valence_band_eV": 0.35, "below_conduction_band_eV": 1.11}], "capture_of_a_carrier": {"charge_before": 0, "captures": "electron", "zero_phonon_line_eV": 1.11, "relaxation_energy_eV": 0.03, "mean_phonon_energy_meV": null, "huang_rhys_factor": null, "classical_barrier_to_nonradiative_capture_eV": null, "emission_peak_if_radiative_eV": 1.08, "emission_width_at_300_K_eV": 0.09}}, "structure": {"cell": {"a": 3.173, "c": 12.435}, "sites": [["Mo", "2c", "1/3", "2/3", 0.25], ["S", "4f", "1/3", "2/3", 0.6249]], "relaxed_in": "r²SCAN+rVV10", "starting_structure": "a measured one from the Crystallography Open Database"}, "ground_state": {"method": "r²SCAN+rVV10", "program": "our DFT code", "energy_above_hull_meV_per_atom": 0, "magnetic_order": "none"}, "notes_on_the_results": {"notes": ["VASP then relaxed the perfect cell and five of the defect's structures in HSE06, on the same lattice but without dispersion forces. The perfect cell's atoms moved by up to 0.02 Å, which gained 0.19 eV, and the defect's structures were given the same moves beforehand. The valence-band top is the perfect cell's highest level, moved by r²SCAN's step from its k-point to the true top. The gap of 1.45 eV is HSE06's by our DFT code on r²SCAN's structure, less the 0.02 eV by which relaxing narrowed it at the cell's k-point.", "With r²SCAN+rVV10, VASP also relaxed the states that are stable or nearly so in a larger supercell, of 114 atoms whose images lie 13.8 Å apart, and corrected them likewise. That changed their energies by −0.02 eV at +1, −0.10 eV at 0, −0.20 eV at −1 and −0.24 eV at −2. HSE06 wasn't run in that cell, and its energies at those charges are given the same changes.", "As the Fermi level rises through the gap, the defect's charge goes from 0 to −1. (0/−1) lies 0.35 eV above the valence-band top and 1.11 eV below the conduction-band bottom. No positive state was found to be stable in the gap (though the crossing (+1/0) lies only 0.40 eV inside the valence band).", "Counting from the valence-band top, the study from r²SCAN+rVV10's energies, in HSE06's gap of 1.47 eV on r²SCAN's structure, has (0/−1) at 0.37 eV; (−1/−2) at 1.38 eV.", "At a charge of 0, with one unpaired electron and 83% of the atoms' spin on four Mo, it has 6 S at 2.39 to 2.47 Å, where Mo had 6 S at 2.39 Å. At a charge of −1, it has 6 S at 2.37 to 2.59 Å, where Mo had 6 S at 2.39 Å.", "The defect's own relaxation in HSE06 gained 0.01 eV at +1, 0.02 eV at 0, 0.01 eV at −1, 0.01 eV at −2 and 0.01 eV at −3.", "At a charge of 0 the defect can capture an electron from the conduction-band bottom, which frees 1.11 eV. The atoms then move, by 1.8 amu^½ Å in mass-weighted distance, and give 0.03 eV to phonons, so the emission peaks at 1.08 eV. They relax too little within the cell for the phonons' energy to be told from noise, but by a classical estimate the band is 0.09 eV wide at half its height at 300 K. As it came, that energy is 41 meV, for a Huang–Rhys factor of 0.6, which is only for information. The two states' parabolas cross 11.6 eV up, which is the classical barrier to capture without light. Any error in HSE06's gap passes into these energies. With so little relaxation the barrier can't be told from noise either. In our one test, HSE06 put the emission of C in GaN 0.6 eV too low.", "The functionals r²SCAN+rVV10, HSE06 and DD-RSH-CAM agree that this defect can turn negative (an acceptor level), but not on its charges: in r²SCAN+rVV10 it is stable at a charge of 0, −1 and −2; in HSE06 and DD-RSH-CAM at 0 and −1. A level counts here however deep it is, and needn't dope the crystal. The one level that can be compared is (0/−1): r²SCAN+rVV10, HSE06 and DD-RSH-CAM put it 25%, 24% and 24% of the way up their gaps, and differ by 1% of the gap. These results aren't independent: each hybrid starts from r²SCAN+rVV10's structures and spins and tries no other charge, and r²SCAN+rVV10 takes HSE06's band edges.", "Across a series of dopants on Mo's site in this crystal, r²SCAN+rVV10, HSE06 and DD-RSH-CAM agree on the trend of the levels that all three give as values. Among 20 dopants, 224 pairs of those levels have the same charges and lie at least 5% of the gap apart in some functional, and all three put 224 of these pairs in the same order. That leaves out any level that one of them doesn't settle, on which they may agree less. On whether a dopant can turn positive, negative, both or neither anywhere in the gap, they agree for 19 of the 20 whose stable charges all three give.", "The remaining notes are on the crystal's structure and ground state.", "At its size, the gap in r²SCAN+rVV10 is typically 20 to 40% too narrow, by our tests, and can be under half the real one."]}, "run_times": {"this_property": ["Our DFT code, r²SCAN single point, 2 runs (6 atoms): 4 s (98 k-points) and 9 s (432 k-points) on 4 vCPUs (Intel Xeon).", "Our DFT code, r²SCAN single point with band energies, 4 runs (6 atoms): from 7 s (98 k-points, bands at 8 k-points) to 11 s (98 k-points, bands at 79 k-points) on 4 vCPUs (Intel Xeon), summing to 34 s.", "Our DFT code, HSE06 single point with band energies (6 atoms, 243 k-points, bands at 4 k-points): 47 s on 16 vCPUs (Intel Xeon).", "Our DFT code, r²SCAN DFPT Γ-point phonons, permittivity and Born charges with their ground state (6 atoms, 243 k-points, further k-points of its own for the field's response): 12 s on 16 vCPUs (Intel Xeon).", "pydefect, finite-size charge corrections, 31 runs: 2 to 4 s each on 4 vCPUs (AMD EPYC), summing to 82 s.", "Its runs, timed or not, include those on the perfect crystal, and the semilocal search for the defect's structures."]}}